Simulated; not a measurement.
{"formula": "BaSb2F12", "space_group": "P-1", "property": "surface energy and band edges", "of": {"face": "(1 -1 1)", "termination": "F, with F at 0.44 Å and F at 1.25 Å beneath it as cut"}, "method": {"name": "r²SCAN+rVV10 on a slab, with HSE06 for the band edges that are marked so", "program": "dft", "known_error": "In our tests on ten faces, ionisation energies were on average 0.4 eV off in HSE06 and 0.8 in r²SCAN, and up to 1.1 and 1.7 too low (MgO), and seven faces' affinities 0.3 and 0.4 eV off on average, and up to 0.9 and 1.2; the surface energy is untested."}, "notes": ["The band edges are the crystal's own, and leave out the face's states in the gap.", "Layers, chains or molecules can stay where the learned potential left them, with forces under the limit, so the outer atoms' moves are unsure.", "The cut isn't flat, but goes round some atoms.", "The cut breaks 6.8 Ba–F (2.79 to 2.85 Å) bonds per nm², for the two new faces together.", "The slab is bare and stoichiometric. A learned potential (PET-OMat) chose its cut and starting positions, from which r²SCAN+rVV10 relaxed it, with its middle held. A reconstruction may have been missed.", "The values leave out spin–orbit coupling.", "The remaining notes are on the crystal's structure and ground state.", "The gap of a halide in r²SCAN+rVV10 is typically 25 to 35% too narrow, by our tests."], "structure": {"cell": {"a": 4.916, "b": 4.924, "c": 8.863, "alpha": 101.95, "beta": 91.98, "gamma": 96.94}, "sites": [["Ba", "1a", 0, 0, 0], ["Sb", "2i", 0.4023, 0.3105, 0.7181], ["F", "2i", 0.1254, 0.4638, 0.8501], ["F", "2i", 0.1724, 0.9657, 0.7027], ["F", "2i", 0.2405, 0.4017, 0.547], ["F", "2i", 0.3116, 0.8524, 0.3812], ["F", "2i", 0.3781, 0.336, 0.2176], ["F", "2i", 0.4593, 0.7797, 0.092]], "relaxed_in": "r²SCAN+rVV10", "starting_structure": "a calculated one from the Materials Project", "slab": {"atoms": 90, "thickness_A": 21.1, "surface_cell": {"a": 6.52, "b": 9.2, "gamma": 100.3}}}, "values": {"surface_energy_J_per_m2": 0.25, "ionisation_energy_eV": 10.56, "electron_affinity_eV": 4.68, "ionisation_energy_hse06_eV": 11.74, "electron_affinity_hse06_eV": 4.35, "gap_at_face_eV": 5.71, "filled_surface_states_above_valence_top_eV": 0.17, "tensile_surface_stress_averaged_over_directions_N_per_m": 0.1, "outer_atoms_move_out_from_slab_middle_A": {"F": 0.13}}, "ground_state": {"method": "r²SCAN+rVV10", "program": "dft", "energy_above_hull_meV_per_atom": 0, "magnetic_order": "none"}, "notes_on_the_results": {"notes": ["The remaining notes are on the crystal's structure and ground state.", "The crystal's relaxation began in space group P1 with 15 atoms in the primitive cell, and ended within 0.03 Å of the higher symmetry of space group P-1."]}, "run_times": {"this_property": ["The learned potential PET-OMat, first guess at the structure, which DFT may not use (15 atoms): 10 s on 4 vCPUs (Intel Xeon).", "The learned potential PET-OMat, screening and relaxations of candidate slabs, 3 runs (at most 128 atoms): from 2.6 min (1 face) to 8.9 min (21 faces) on 16 vCPUs (AMD EPYC), summing to 16 min.", "r²SCAN+rVV10 relaxation in a fixed cell, 5 runs (cell with vacuum): from 63 s (30 atoms, 16 k-points, 5 steps) to 12 min (90 atoms, 6 k-points, 5 steps) on 16 vCPUs, summing to 28 min.", "r²SCAN+rVV10 relaxation in a fixed cell (60 atoms, 6 k-points, cell with vacuum, 7 steps): 22 s on one H100 GPU.", "r²SCAN+rVV10 single point, 11 runs: from 6 s (15 atoms, 75 k-points) to 4.6 min (90 atoms, 12 k-points, cell with vacuum) on 16 vCPUs (AMD EPYC), summing to 13 min.", "r²SCAN+rVV10 single point (15 atoms, 96 k-points): 38 s on 4 vCPUs (Intel Xeon).", "r²SCAN+rVV10 single point with band energies, 3 runs (cell with vacuum): from 1.7 min (45 atoms, 25 k-points, bands at 38 k-points) to 3.6 min (90 atoms, 12 k-points, bands at 17 k-points) on 16 vCPUs, summing to 8.5 min.", "r²SCAN+rVV10 single point with band energies, 2 runs (15 atoms, bands at 1 k-point): 18 s (24 k-points) and 18 s (40 k-points) on 4 vCPUs.", "HSE06 single point with band energies (15 atoms, 24 k-points, bands at 3 k-points): 47 s on 16 vCPUs (AMD EPYC).", "HSE06 single point, 3 runs (cell with vacuum): from 6.3 min (30 atoms, 9 k-points) to 86 min (60 atoms, 4 k-points) on 16 vCPUs (AMD EPYC), summing to 2.8 h.", "Together these used 63 vCPU-hours and 22 s of an H100.", "These runs were for 3 cuts of its faces together."]}}